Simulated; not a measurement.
{"property": "formation energy and charge levels of a defect in a 2D semiconductor or insulator", "host": "monolayer MoS₂ (2H)", "formula": "MoS2", "defect": "O on a site of S beside O on a site of S across the layer", "symbol": "O_S–O_S(across)", "series": ["Atoms on a site of S, beside another of the same across the layer, in monolayer MoS₂, with what is put in changing", "Monolayers with O on the site of an anion beside O on the site of an anion across the layer, with the host changing"], "method": "Plane-wave PAW DFT in our DFT code, on a free-standing monolayer that repeats only in its plane, with no symmetry and no vibrations. r²SCAN+rVV10 made 65 rough relaxations in a cell of 48 sites at one k-point, from different sites, remade bonds, random moves and net spins, and from the lowest neutral shapes among 120 relaxations in the learned potential PET-MAD and in another. r²SCAN+rVV10 relaxed the lowest few at each charge in the main cell of 108 sites at Γ, and HSE06, which has no dispersion here, relaxed the lowest few of those, and each charge's shape at the next. r²SCAN+rVV10 also tried HSE06's lowest. rev-vdW-DF2 relaxed only r²SCAN+rVV10's lowest, or failing that HSE06's. Each of these three functionals has its own lattice, which is held. Forces were brought under 0.025 eV/Å. The charges from −2 to +2 were tried. The screened hybrid is a single point on HSE06's structure. It is r²SCAN with a share of exact exchange that follows the sheet's calculated screening, from 6% at short range to 100% at long range. Spin–orbit coupling is only in the values that name it, which are single points with any moment along the normal. Each listed charge's lowest state in the main cell was tested by our DFT code's search for lower electronic states. A charged cell is corrected to a lone defect by our own form of the dielectric-slab correction (after Komsa and others, Phys. Rev. X 4, 031044), with r²SCAN+rVV10's static polarisabilities and the far atoms' potentials.", "lab_check_and_known_error": "This kind missed its lab check for levels, sites and ionisation energies, and passed it for the type of doping. The levels were measured by tunnelling in Mo and W dichalcogenides on substrates, while these sheets are free, and are themselves uncertain by 0.1 to 0.35 eV. With spin–orbit shifts added, HSE06's one-electron levels missed 21 measured depths by 0.30 eV on average (14% of the gap, against a mark of 10%), mostly by being shallower, and ordered 87% of clearly different pairs rightly. Its charge transition levels missed 12 by 0.29 eV (15%), the screened hybrid's by 0.27 (14%), and both ordered only 55% rightly. HSE06 had the measured type of doping in 24 of 26 cases, and the site, shape or spin in 10 of 14, some of them measured on thicker crystals, and two hosts' ionisation energies missed by 3% on average. Before doubtful measurements were set aside those were 25 of 29, 10 of 15 and, for three hosts, 6%. No formation energy was checked against a measurement. In r²SCAN+rVV10, and mostly in Mo and W dichalcogenides, a cell about twice as large moved formation energies and levels by 0.02 eV on average (under 1% of the mean energy or gap), though a shallow carrier's can move by 0.2. In that functional VASP repeated 49 formation energies to 0.02 eV on average (0.7% of their mean size), and 99 levels to under 0.01 eV (0.3% of the gap). In 59 cases from across this kind, a search with three times the starts found an HSE06 state that was over 0.1 eV lower (4% of a typical gap) at 10 of 195 charges, by up to 0.85 eV, though at none in a Mo or W dichalcogenide.", "definitions": "A defect counts as named while its guests stay near their sites and no other atom leaves its own by most of a bond. Other defects of the same atoms, such as swaps, weren't searched in full. Charge transition levels are thermodynamic, between the lowest shapes and spins found at each charge, and include the weakly screened energy of charging a sheet in vacuum. Of the band gaps, only the screened hybrid's and G₀W₀'s have that energy too, so a level just beyond another method's edge (a negative depth) can be inside a free sheet's gap. The screened hybrid's depths can be a few tenths of an eV too large, as its gap is mostly wider than G₀W₀'s and lacks spin–orbit coupling. A substrate or a dielectric would narrow the gap, and make donors and acceptors shallower. A carrier spreads over the cell if its mean weight on the outer half of the atoms is over 60% of that on all. A charge that is only such a carrier isn't counted, and a method that doesn't hold a charge has no value for its levels. A defect that is positive at mid-gap acts as a donor, and one that is negative as an acceptor, while a neutral one may still be a deep trap. There two charges are given where a level lies within 0.1 eV, and a neutral defect's spread carrier counts as given up. The screening length is 2π times the in-plane polarisability. One-electron levels are Kohn–Sham eigenvalues above that method's valence band, aligned by the far atoms with no charge correction. They're among the ten bands on either side of the last filled one, less those that spread over the cell. Without spin or spin–orbit coupling each holds two electrons. HSE06's solid reservoirs have r²SCAN+rVV10's cells, which are scaled to its own minimum unless they hold layers, chains or molecules. In a limit that is rich in one of the host's elements, the monolayer sets the other's, and no further compound is considered. A method in which the monolayer is unstable against its elements has no such limits. Heights count from the bent sheet, and nearest atoms are in Å from the defect's middle, with z along the normal. Moments are Hirshfeld's. A small v is a vacancy.", "notes": ["At the charge +2, r²SCAN+rVV10 didn't hold a further hole at the defect.", "At the charge +1, HSE06 didn't hold a further hole at the defect.", "At the charge -1, HSE06 didn't hold a further electron at the defect.", "At the charge -2, r²SCAN+rVV10 didn't hold a further electron at the defect."], "host_values": {"lattice_constants_Å": {"HSE06": [3.15], "r²SCAN+rVV10": [3.172], "rev-vdW-DF2": [3.17]}, "bonds_in_HSE06_Å": {"Mo–S": [2.39]}, "band_gap_eV": {"HSE06": 2.22, "screened hybrid": 2.75, "r²SCAN+rVV10": 1.77, "rev-vdW-DF2": 1.73, "r²SCAN+rVV10 with spin–orbit coupling": 1.73, "G₀W₀ from r²SCAN, on HSE06's structure": 2.49}, "valence_band_from_the_vacuum_eV": {"HSE06": -6.38, "screened hybrid": -6.66, "r²SCAN+rVV10": -6.16, "rev-vdW-DF2": -6.16, "r²SCAN+rVV10 with spin–orbit coupling": -6.12}, "static_screening_length_in_r²SCAN+rVV10_Å": 42.2, "formation_energy_eV_per_formula_unit": {"HSE06": -2.92, "r²SCAN+rVV10": -2.78, "rev-vdW-DF2": -2.68}}, "formation_energy_when_neutral_eV": {"from O₂ gas and α-S": {"HSE06": -2.19, "r²SCAN+rVV10": -2.84, "rev-vdW-DF2": -2.85}, "on the two limits": "They are lower bounds, since a guest's own compounds with the host's elements may form first, which can raise them by several eV.", "Mo-rich, with O from O₂ gas": {"HSE06": -5.11, "r²SCAN+rVV10": -5.61, "rev-vdW-DF2": -5.53}, "S-rich, with O from O₂ gas": {"HSE06": -2.19, "r²SCAN+rVV10": -2.84, "rev-vdW-DF2": -2.85}}, "energy_to_part_it_into_its_two_neutral_defects_eV": {"HSE06": 0.16, "r²SCAN+rVV10": 0.15, "rev-vdW-DF2": 0.13}, "charge_with_the_Fermi_level_at_mid_gap": {"HSE06": "0", "screened hybrid": "0", "r²SCAN+rVV10": "0", "rev-vdW-DF2": "0"}, "charges_stable_within_the_gap": {"HSE06": [0], "screened hybrid": [0]}, "charge_transition_levels": [], "agreement_of_the_methods": "HSE06, r²SCAN+rVV10 and rev-vdW-DF2 agree on the sign of the formation energy from the elements, and span 0.66 eV, or 23% of the largest. HSE06, screened hybrid, r²SCAN+rVV10 and rev-vdW-DF2 agree on its charge at mid-gap.", "states": [{"charge": 0, "method": "HSE06", "net_spin_μB": 0, "structure": "One O lies 0.39 Å inwards from a site of S, with 3 Mo at 2.04 Å. One O lies 0.39 Å inwards from a site of S, with 3 Mo at 2.04 Å. The two sites are 3.10 Å apart, one above the other. The O and the other O are 2.32 Å apart.", "Bader_charges_e": ["O -1.06", "O -1.06"], "one_electron_levels_in_the_gap_eV": {"HSE06": [], "r²SCAN+rVV10 with spin–orbit coupling": []}, "nearest_atoms": ["O 0.00 0.00 1.16", "O 0.00 0.00 -1.16", "Mo -1.45 0.84 0.00", "Mo 1.45 0.84 0.00", "Mo 0.00 -1.68 0.00", "S 1.55 2.66 -1.54", "S -1.55 2.66 1.54", "S -1.55 2.66 -1.54", "S 1.55 2.66 1.54", "S -3.08 0.01 1.55", "S 3.08 0.01 -1.54", "S -3.08 0.01 -1.54", "S -1.53 -2.67 1.55", "S -1.53 -2.67 -1.54", "S 1.53 -2.67 1.55", "S 1.53 -2.67 -1.54", "S 3.08 0.01 1.54"]}], "run_times": ["r²SCAN+rVV10 single point in our DFT code (48 atoms): 16 s on 4 vCPUs (AMD EPYC).", "r²SCAN+rVV10 rough relaxations of the search, up to eight in turn, in our DFT code, 16 runs (48 atoms): 21 to 857 s each on 4 vCPUs (AMD EPYC, Intel Xeon).", "relaxations with a learned potential, and not DFT (48 atoms): 10 s on one shared H100.", "relaxations with the learned potential PET-MAD, and not DFT (48 atoms): 76 s on 16 vCPUs (Intel Xeon).", "r²SCAN+rVV10 single point in our DFT code, 3 runs (108 atoms): 28 to 37 s each on 16 vCPUs (AMD EPYC).", "r²SCAN+rVV10 relaxation in our DFT code, 8 runs (108 atoms): 91 to 880 s each on 16 vCPUs (Intel Xeon).", "HSE06 single point in our DFT code (108 atoms): 13 s on one H200.", "HSE06 relaxation in our DFT code (108 atoms): 273 s on 16 vCPUs (AMD EPYC 9755).", "HSE06 relaxation in our DFT code, 2 runs (108 atoms): 31 to 33 s each on one H100.", "HSE06 search for a lower electronic state in our DFT code (108 atoms): 51 s on one H100.", "r²SCAN+rVV10 search for a lower electronic state in our DFT code (108 atoms): 687 s on 16 vCPUs (AMD EPYC 9755).", "screened hybrid single point in our DFT code (108 atoms): 24 s on one H200.", "screened hybrid single point with a search for a lower electronic state in our DFT code (108 atoms): 36 s on one H100.", "rev-vdW-DF2 single point in our DFT code (108 atoms): 30 s on 16 vCPUs (AMD EPYC).", "rev-vdW-DF2 relaxation with a search for a lower electronic state in our DFT code (108 atoms): 54 s on 16 vCPUs (AMD EPYC).", "r²SCAN+rVV10 spin–orbit single point in our DFT code (108 atoms): 11 s on one H200.", "r²SCAN+rVV10 spin–orbit single point with a search for a lower electronic state in our DFT code (108 atoms): 28 s on one H100."]}